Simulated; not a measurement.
{"formula": "BaMn2P2", "space_group": "I4/mmm", "property": "relaxed structure and ground state", "method": {"name": "AM05", "program": "VASP 6.6.1", "in_general": "The crystal is relaxed with density functional theory in VASP, a plane-wave PAW code, using AM05, a GGA functional, with spin. DFT starts from a learned potential's guess (PET-MAD or PET-OMat) where that lies near the starting structure, and from the starting structure too where the guess goes far. A few collinear magnetic orders are tried wherever a moment survives, and the relaxation keeps the starting symmetry unless such an order lowers it. All this is at 0 K, for perfectly ordered crystals, without zero-point energy, spin–orbit coupling, a Hubbard U or long-range dispersion forces. VASP gives the energies, forces and stresses, and our own optimiser moves the atoms and the cell, with the stress corrected for the finite cutoff."}, "structure": {"cell": {"a": 3.753, "c": 12.581}, "sites": [["Ba", "2a", 0, 0, 0], ["Mn", "4d", 0, 0.5, 0.25], ["P", "4e", 0, 0, 0.3473]], "relaxed_in": "AM05", "starting_structure": "a measured one from the Crystallography Open Database", "before_relaxation": {"space_group": "I4/mmm", "cell": {"a": 4.037, "c": 13.061}, "sites": [["Ba", "2a", 0, 0, 0], ["Mn", "4d", 0, 0.5, 0.25], ["P", "4e", 0, 0, 0.357]]}}, "values": {"volume_Å3_per_atom": 17.72, "density_g_per_cm3": 5.79, "formation_energy_eV_per_atom": -0.814, "band_gap_eV": 0.0, "magnetic_order": "ferromagnetic", "net_spin_moment_μB_per_formula_unit": 2.61, "largest_atomic_spin_moment_μB": 1.31}, "measured": ["The calculation began from the structure of COD 7221162 (Zeitschrift fuer Naturforschung, Teil B. Anorganische Chemie, Organische Chemie (33,1978-41,1986) 35 141 1980)."], "notes_on_the_results": {"notes": ["Relaxed BaMn₂P₂: space group I4/mmm, 5 atoms in the primitive cell, 17.72 Å³ per atom, 5.79 g/cm³", "Neighbours: Ba has 8 P at 3.28 Å [BaP₈ cube]. Mn has 4 P at 2.24 Å and 4 Mn at 2.65 Å [MnP₄ tetrahedron, angles 107 to 114°]. P has 4 Mn at 2.24 Å and 4 Ba at 3.28 Å. The shortest Ba–Mn distance is 3.66 Å and Ba–Ba 3.75 Å.", "Formation energy: −0.814 eV per atom, from bcc Ba (space group Im-3m), fcc Mn (space group Fm-3m, not its usual form) and black P (space group Cmce; measured enthalpies usually start from red P or else from white P, which lies higher).", "Magnetism: ferromagnetic, with a net moment of 2.61 μB per formula unit (μ₀M = 0.343 T). The moments within atomic spheres, whose radii are about 0.4 of each atom's shortest bond and so grow with it, are Ba −0.04, Mn 1.31, P −0.05 μB.", "This is the lowest state found from 20 collinear starts. On the structure relaxed from parallel spins, rougher runs with fewer k-points give the states these energies in meV per Mn, by the share of Mn–Mn pairs that are opposed: parallel, 0; none at 2.65 Å and all at 6.29 Å, +15.1; half at 2.65 Å and half at 6.29 Å, +39; 1/4 at 2.65 Å and none at 6.29 Å, +40; all at 2.65 Å and none at 6.29 Å (0.6 μB on Mn), +95. With the full k-points, and relaxed only where that promised a gain, the best other state lies 12.8 meV per Mn higher. The list leaves out further states, from +90 up.", "Band gap (AM05): none, so it is a metal. The density of states at the Fermi level, averaged over about 0.1 eV, is 0.59 per eV per atom. Its spin polarisation is 39%, in favour of the minority spin."]}, "run_times": {"this_calculation": ["The learned potential PET-OMat, first guess at the structure, which DFT may not use (5 atoms): 7 s on 4 vCPUs (AMD EPYC).", "VASP, AM05 single point, 26 runs: from 17 s (5 atoms, 75 k-points, spin-polarised, light settings) to 2.1 min (10 atoms, 144 k-points, spin-polarised, light settings) on 16 vCPUs, summing to 27 min.", "VASP, AM05 single point (20 atoms, 108 k-points, spin-polarised, light settings): 5.2 min on 32 vCPUs (AMD EPYC).", "The learned potential PET-OMat, finite-difference Hessian to precondition DFT's relaxation, 2 runs (5 atoms): 9 to 10 s each on 4 vCPUs (AMD EPYC).", "VASP, AM05 relaxation, 2 runs (5 atoms, 243 k-points, spin-polarised): 91 s (4 steps) and 2.6 min (6 steps) on 16 vCPUs (AMD EPYC).", "VASP, AM05 single point with band energies (5 atoms, 512 k-points, bands at 128 k-points, spin-polarised): 87 s on 16 vCPUs (Intel Xeon).", "Together these used 12 vCPU-hours."]}}